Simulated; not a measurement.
{"guest": "O", "face": "Rh(211)", "about": "O on the face and between the atoms under it. That bears on whether it gathers at the face of a growing film of Rh, or is buried in it. The face was cut from the crystal with a = 3.81 Å. It has (111) terraces three atoms wide, between (100) steps. In r²SCAN+rVV10 a thinner clean slab has a lower magnetic state, which isn't used.", "coverage": "7 O atoms in the cell, or 9.9 on each nm². One goes under the face while the others stay on their sites.", "method": "Plane-wave PAW DFT in VASP 6.6.1, with its usual datasets at 450 eV. rev-vdW-DF2 made the structures, from the proposals of the learned potential PET-MAD. RPBE, BEEF-vdW and r²SCAN+rVV10 are single points on those, with all lengths scaled to each one's own lattice. The face is an ideal one, in a small cell with no other defect, and energies are electronic unless they say otherwise. The slab is Rh56, 10.0 Å thick with its lowest 16 atoms held, in a cell of 0.71 nm² by 23.6 Å. Its k-mesh is 3×3 for structures and 4×4 shifted for energies, which are extrapolated from a Gaussian smearing of 0.2 eV, and have a dipole correction. The slab's runs have no spin, and each state was tested for a magnet from one start in rev-vdW-DF2. Against rev-vdW-DF2's, lengths are +1.2% in RPBE, +1.2% in BEEF-vdW, -0.3% in r²SCAN+rVV10. A depth is measured from the surface that a ball of radius 4 Å traces as it rolls over the film's nuclei. An atom is on the face where that is negative, shallow down to 2.15 Å, and deep from there to 4.3 Å.", "search": "PET-MAD relaxed 64 layers on the lone atom's sites, and DFT 3 of them. The layer is the lowest whose atoms all stay apart and on the face. The atom that goes under is PET-MAD's most weakly bound, among those whose removal moves no other by over 0.9 Å, if there are any. PET-MAD relaxed 428 starts of that atom, on the face and under it, and found 63 minima that leave the other atoms on their sites. DFT relaxed the lowest few of each zone, and also started in up to three shallow holes where PET-MAD has no minimum. A zone's state is the lowest that ended there. Any structure in which whole planes of the film had slid was set aside, even if lower, since these values are for the unfaulted film. PET-MAD then tried 96 bands between near minima, and 48 pushes of the atom. A top is the highest saddle that DFT converged on the lowest route that was found between two states, and was followed down on both sides. A route may begin at any site on the face whose depth is less than −0.8 Å, since moves along the face are taken to be easier. A lower state or route may exist, and a hop this near the face needn't have the bulk's barrier. Last, as a test, each buried state with a film atom over 0.6 Å off its clean site was shaken at random, by about 0.08 Å an atom, and relaxed again. One such shake can miss an unstable state.", "known_errors": ["Our check against measurements, mostly quoted ones, had only lone atoms in pure metals, with no halogen and only two on a lattice site. It added the interstitials' zero-point energies. For the deepest H's energy against the enthalpy of solution in the bulk, in 14 cases (H), rev-vdW-DF2 was off by a mean 0.11 eV (24% of their mean size), and by 21% in the changes between them, which met our mark. The first figure is 42% in RPBE, 52% in BEEF-vdW and 23% in r²SCAN+rVV10. For the face's state against the deepest, beside the enthalpy of segregation, in 15 cases (C, S, Si and H), rev-vdW-DF2 was off by a mean 0.29 eV (23% of their mean size), and by 56% in the changes between them, which missed our mark. The first figure is 25% in RPBE, 25% in BEEF-vdW and 30% in r²SCAN+rVV10. Those on a lattice site were off by 0.70 eV (50%) and 0.75 eV (79%), against measurements that we had marked beforehand as weak.", "For the barriers against measured ones, most of which are of diffusion in the bulk and were set beside the inner hop's, in 15 cases (C, H, N and O), rev-vdW-DF2 was off by a mean 0.24 eV (18% of their mean size), and by 34% in the changes between them, which missed our mark. The first figure is 17% in RPBE, 19% in BEEF-vdW and 19% in r²SCAN+rVV10.", "In random samples, the differences between a case's states and tops moved by a mean 0.01 eV (1% of their mean size) and at most 0.10 eV, in 174 cases, with two more k-points each way in rev-vdW-DF2. Lone atoms' formation energies then moved by a mean 0.01 eV (1% of their mean size) and at most 0.14 eV, in 171 cases. The Bader charges' grid wasn't tested.", "Our DFT code, a second code with its own datasets, differed on the energies between states and tops by a mean 0.02 eV (1% of their mean size) and at most 0.14 eV, in 122 cases, and in r²SCAN+rVV10 by a mean 0.02 eV (1% of their mean size) and at most 0.15 eV, in 122 cases. It didn't repeat the formation energies.", "On lattice sites, a larger slab moved those differences in rev-vdW-DF2 by a mean 0.11 eV (13% of their mean size) and at most 0.53 eV, in 18 cases, and the formation energies by a mean 0.09 eV (5% of their mean size) and at most 0.59 eV, in 20 cases.", "Between the atoms, a larger slab moved those differences in rev-vdW-DF2 by a mean 0.08 eV (4% of their mean size) and at most 0.37 eV, in 9 cases, and the formation energies by a mean 0.05 eV (4% of their mean size) and at most 0.20 eV, in 9 cases.", "With three times the starts, on the same potential, 1 of 119 states and 1 of 15 tops were new or over 0.05 eV lower."], "states": {"on the face": {"mean_formation_energy_eV": {"from": "H2O less H2, in the gas", "rev-vdW-DF2": 0.58, "RPBE": 0.96, "BEEF-vdW": 0.78, "r²SCAN+rVV10": 0.61, "range": "0.38 eV, 52% of their mean size", "signs": "agree"}, "in_rev-vdW-DF2": {"depth_Å": -1.3, "height_over_the_clean_face's_outermost_atoms_Å": 0.26, "nearest_neighbours_Å": {"Rh": [1.96, 1.97, 1.98]}, "nearest_other_guest_Å": 2.75, "bader_charge_e": -0.67, "largest_move_of_a_film_atom_Å": 0.29, "strain_energy_of_the_film_without_its_guests_on_the_structures_mesh_eV": 1.11, "wavenumbers_cm-1": "404 440 482", "it_and_its_neighbours_Å": "O 0.00 0.00 0.26; Rh -0.85 0.63 -1.39; Rh 1.77 0.27 -0.58; Rh 0.08 -1.85 -0.43; O 1.75 2.12 0.22; O -4.14 1.60 1.09; O 4.17 -1.69 1.27; O 1.12 -2.66 1.15; O -1.77 -2.24 0.27; O -1.35 2.77 1.47"}}, "shallow": {"energy_over_that_on_the_face_eV": {"rev-vdW-DF2": 1.34, "RPBE": 1.37, "BEEF-vdW": 1.17, "r²SCAN+rVV10": 1.18, "range": "0.20 eV, 16% of their mean size", "signs": "agree"}, "in_rev-vdW-DF2": {"depth_Å": 0.27, "height_over_the_clean_face's_outermost_atoms_Å": -1.09, "nearest_neighbours_Å": {"Rh": [1.96, 1.97, 1.99, 2.02]}, "nearest_other_guest_Å": 2.74, "bader_charge_e": -0.83, "largest_move_of_a_film_atom_Å": 1.0, "strain_energy_of_the_film_without_its_guests_on_the_structures_mesh_eV": 3.95, "wavenumbers_cm-1": "412 460 621", "it_and_its_neighbours_Å": "O 0.00 0.00 -1.09; Rh -1.34 1.39 -1.43; Rh 0.16 -1.57 0.09; Rh 1.74 0.60 -0.33; Rh 0.54 -0.21 -3.02; O -1.86 -1.52 0.23; O 1.16 -2.65 1.41; O -1.12 2.25 0.53; O 3.92 2.26 1.14; O 1.37 2.45 0.07; O 3.79 -1.07 1.60"}}, "deep": {"energy_over_that_on_the_face_eV": {"rev-vdW-DF2": 2.01, "RPBE": 1.96, "BEEF-vdW": 1.83, "r²SCAN+rVV10": 1.92, "range": "0.18 eV, 9% of their mean size", "signs": "agree"}, "in_rev-vdW-DF2": {"depth_Å": 2.45, "height_over_the_clean_face's_outermost_atoms_Å": -2.91, "nearest_neighbours_Å": {"Rh": [1.92, 1.92, 1.93, 1.93]}, "nearest_other_guest_Å": 4.23, "bader_charge_e": -0.81, "largest_move_of_a_film_atom_Å": 0.39, "strain_energy_of_the_film_without_its_guests_on_the_structures_mesh_eV": 2.88, "wavenumbers_cm-1": "568 578 592", "it_and_its_neighbours_Å": "O 0.00 0.00 -2.91; Rh 1.50 0.78 -2.00; Rh -1.49 1.21 -2.97; Rh -0.46 -1.64 -2.01; Rh 0.47 -0.39 -4.75; O 2.96 -2.49 0.30; O -2.90 -2.85 1.13; O 3.78 2.11 1.29; O 0.52 1.32 1.14; O -2.15 1.68 0.32; O 0.32 -2.04 1.32"}}}, "barriers": {"rates": "By transition-state theory for one atom, at kT/h over the highest in free energy of the top and the two states, with no tunnelling or count of equivalent paths. Only that atom vibrates, harmonically and as in rev-vdW-DF2, with modes under 50 cm⁻¹ raised to that. At a top it has the two modes across its own motion.", "°C": [200, 300, 400], "from the face to the shallow state": {"route": "PET-MAD's route has 2 saddles, of which DFT tried the highest 2. DFT tried the tops of 2 routes.", "inward": {"barrier_eV": {"rev-vdW-DF2": 1.35, "RPBE": 1.38, "BEEF-vdW": 1.18, "r²SCAN+rVV10": 1.19, "range": "0.20 eV, 16% of their mean size"}, "rev-vdW-DF2_zero_point_change_to_the_top_eV": -0.02, "rev-vdW-DF2_prefactor_at_300_°C_per_s": "6.8e+12", "log10_rate_constant_per_s": {"rev-vdW-DF2": [-1.5, 1.1, 2.9], "RPBE": [-1.8, 0.8, 2.7], "BEEF-vdW": [0.4, 2.6, 4.2], "r²SCAN+rVV10": [0.3, 2.5, 4.1], "range": [2.2, 1.8, 1.5]}}, "outward": {"no_single_barrier_or_rate": "In rev-vdW-DF2 on the structures' mesh, the route passes a minimum 0.19 eV under this state, at a depth of 0.2 Å, from which it has to climb 0.19 eV. That minimum would hold the atom, and the top's height wouldn't give the time that this way takes.", "top_over_this_state_eV": {"rev-vdW-DF2": 0.0, "RPBE": 0.01, "BEEF-vdW": 0.01, "r²SCAN+rVV10": 0.01, "range": "0.01 eV, of values near zero"}}, "top_in_rev-vdW-DF2": {"depth_Å": 0.25, "height_over_the_clean_face's_outermost_atoms_Å": -1.09, "nearest_neighbours_Å": {"Rh": [1.96, 1.96, 1.99, 2.02]}, "nearest_other_guest_Å": 2.71, "bader_charge_e": -0.83, "largest_move_of_a_film_atom_Å": 1.0, "strain_energy_of_the_film_without_its_guests_on_the_structures_mesh_eV": 3.73, "wavenumbers_cm-1": "434 617", "it_and_its_neighbours_Å": "O 0.00 0.00 -1.09; Rh -1.31 1.42 -1.43; Rh 0.19 -1.56 0.08; Rh 1.73 0.68 -0.38; Rh 0.58 -0.18 -3.02; O -1.83 -1.49 0.23; O 1.20 -2.62 1.40; O -1.09 2.26 0.54; O 3.95 2.30 1.15; O 1.40 2.53 0.10; O 3.74 -0.95 1.58"}, "minima_on_its_two_sides_in_rev-vdW-DF2": {"outer": {"is": "with a further guest on another site", "depth_Å": 0.18, "eV_against_the_top_on_the_structures_mesh": -0.19}, "inner": {"is": "shallow", "depth_Å": 0.26, "eV_against_the_top_on_the_structures_mesh": 0.0}}}, "from the shallow state to the deep state": {"route": "PET-MAD's route has 11 saddles, of which DFT tried the highest 4. DFT tried the tops of 2 routes.", "inward": {"no_single_barrier_or_rate": "In rev-vdW-DF2 on the structures' mesh, the route passes a minimum 1.38 eV under this state, at a depth of -1.3 Å, from which it has to climb 3.44 eV. That minimum would hold the atom, and the top's height wouldn't give the time that this way takes.", "top_over_this_state_eV": {"rev-vdW-DF2": 2.07, "RPBE": 2.16, "BEEF-vdW": 1.94, "r²SCAN+rVV10": 2.09, "range": "0.22 eV, 11% of their mean size"}}, "outward": {"no_single_barrier_or_rate": "On PET-MAD the route passes a minimum 1.8 eV under this state, at a depth of -1.3 Å, from which it has to climb 1.1 eV. If it is that deep, it would hold the atom, and the top's height wouldn't give the time that this way takes.", "top_over_this_state_eV": {"rev-vdW-DF2": 1.41, "RPBE": 1.57, "BEEF-vdW": 1.28, "r²SCAN+rVV10": 1.34, "range": "0.29 eV, 21% of their mean size"}}, "top_in_rev-vdW-DF2": {"depth_Å": 1.73, "height_over_the_clean_face's_outermost_atoms_Å": -2.22, "nearest_neighbours_Å": {"Rh": [1.89, 1.89, 1.9]}, "nearest_other_guest_Å": 3.37, "bader_charge_e": -0.81, "largest_move_of_a_film_atom_Å": 0.95, "strain_energy_of_the_film_without_its_guests_on_the_structures_mesh_eV": 4.42, "wavenumbers_cm-1": "606 635", "it_and_its_neighbours_Å": "O 0.00 0.00 -2.22; Rh 1.77 0.66 -2.24; Rh -0.33 -1.85 -1.98; Rh -1.30 1.10 -3.07; O 3.12 -2.62 0.22; O -3.03 -3.45 1.03; O 3.97 1.09 0.58; O 0.36 0.70 1.06; O -2.01 1.60 0.23; O 0.55 -3.15 0.58"}, "minima_on_its_two_sides_in_rev-vdW-DF2": {"outer": {"is": "shallow", "depth_Å": 1.43, "eV_against_the_top_on_the_structures_mesh": -1.42}, "inner": {"is": "deep", "depth_Å": 2.43, "eV_against_the_top_on_the_structures_mesh": -1.03}}}}, "doubts": ["Some of these results are doubtful; see the notes after them."], "notes_on_the_results": {"doubts": ["The shallow state isn't the lowest that was found. A structure with a further guest on another site lies 0.19 eV lower, in rev-vdW-DF2 on the structures' mesh, and such structures weren't sought for themselves.", "The top before the shallow state is mainly a motion of other atoms than the one that goes in, so its prefactors are rough.", "The top before the deep state has a whole plane of the film shifted sideways by 0.4 Å, so its energy may depend on the slab's size.", "The top before the deep state may be too high, as another route couldn't be settled in DFT. The search hadn't ended after 78 DFT calculations."]}, "run_times": ["rev-vdW-DF2 single points on a crystal at several volumes in VASP (1 atoms): 361 s on 16 vCPUs (AMD EPYC).", "RPBE single points on a crystal at several volumes in VASP (1 atoms): 28 s on 16 vCPUs (Intel Xeon).", "BEEF-vdW single points on a crystal at several volumes in VASP (1 atoms): 242 s on 16 vCPUs (Intel Xeon).", "r²SCAN+rVV10 single points on a crystal at several volumes in VASP (1 atoms): 82 s on 16 vCPUs (AMD EPYC).", "a search with the learned potential PET-MAD, 9 runs (56 to 63 atoms): 20 to 5,564 s each on 16 vCPUs (AMD EPYC, Intel Xeon).", "rev-vdW-DF2 relaxation of a slab in VASP, with the learned potential PET-MAD choosing the steps, 24 runs (56 to 63 atoms): 1,192 to 5,831 s each on 16 vCPUs (AMD EPYC, Intel Xeon).", "rev-vdW-DF2 single point on a slab in VASP, with Bader's charges by critic2, 9 runs (56 to 63 atoms): 820 to 1,790 s each on 16 vCPUs (AMD EPYC, Intel Xeon).", "RPBE, BEEF-vdW and r²SCAN+rVV10 single points on a slab in VASP, 6 runs (56 to 63 atoms): 3,254 to 7,215 s each on 16 vCPUs (AMD EPYC, Intel Xeon).", "rev-vdW-DF2 test for spin in VASP (56 atoms): 4,342 s on 16 vCPUs (AMD EPYC).", "rev-vdW-DF2 test for spin, force constants of a guest, and single point without it in VASP, 6 runs (63 atoms): 4,050 to 6,704 s each on 16 vCPUs (AMD EPYC, Intel Xeon).", "rev-vdW-DF2 search for a saddle in VASP, with the learned potential PET-MAD choosing the steps, 10 runs (63 atoms): 2,428 to 7,612 s each on 16 vCPUs (AMD EPYC, Intel Xeon).", "rev-vdW-DF2 band between two minima in VASP, with the learned potential PET-MAD choosing the steps, 2 runs (63 atoms): 7,821 to 29,174 s each on 32 vCPUs (AMD EPYC, Intel Xeon).", "rev-vdW-DF2 relaxations from a saddle's two sides in VASP, with the learned potential PET-MAD choosing the steps, 2 runs (63 atoms): 6,991 to 10,738 s each on 16 vCPUs (AMD EPYC).", "rev-vdW-DF2 relaxation of a molecule, and its single points in four functionals, in VASP, 2 runs (2 to 3 atoms): 132 to 209 s each on 16 vCPUs (AMD EPYC)."]}